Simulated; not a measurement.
{"material": "amorphous Nb₂O₅ on monolayer MoSe₂", "family": "amorphous insulators on monolayer channels", "design": {"channel": "MoSe2", "host": "Nb", "guest": null, "share": 0.2, "nitrogen": 0}, "what": "one periodic stack of amorphous Nb₂O₅ and monolayer MoSe₂, with two interfaces", "formula": "Mo12Nb34H8O89Se24", "method": "A stack is periodic, with one perfect trigonal prismatic sheet of 12 formula units between the two faces of a film of the insulator. The film was melted and quenched alone by the learned potential PET-MAD, with every mass set to 25 u, and four hydrogens on each face, which extra anions balance (two H₂O in an oxide). Restraints kept it within 21 Å, the anions apart, and each hydrogen on an anion near its face. That potential, with D3's dispersion, laid the sheet on the film and set the stack's height. Then r²SCAN+rVV10 relaxed its atoms for up to about eight steps at Γ, and r²SCAN at one other k-point lined up the sheet and the film's middle by the potentials at their atoms. The insulator's edges are medians over 6 cells of the glass alone, which PET-MAD quenched and r²SCAN relaxed. They are from PBE0 with 1/ε∞ of exact exchange, in one snapshot of PET-MAD's zero-point and 300 K vibrations. The sheet is cut from the 2H crystal, as r²SCAN+rVV10 relaxes that. Its edges are the free sheet's in HSE06, each moved as spin–orbit coupling moves r²SCAN's. The code is our DFT code, but for the crystal, the spin–orbit shifts and the glass's ε∞, which are VASP's.", "check_against_measurements": {"summary": "This method failed its check, against 20 barriers for holes by photoemission on MoS₂ and WS₂ of one or more layers. A change of insulator was 1.31 eV off (root mean square), where 0.5 was allowed and predicting no change gives 1.28. The values were 1.0 eV off, and the worst, one each of TiO₂ and ZnO, 2.5 eV. Three changes of channel on silica were 0.95 eV off, against 0.57. Six conduction edges by internal photoemission were from 0.4 eV too low to 1.4 eV too high. These figures are from before hydrogen was tethered to the anions in the melt. The channel's gap, which the barrier for electrons subtracts, is unchecked, as are the density, the permittivity and the bonds.", "properties": {}}, "caveats": ["The barriers rest on the dipoles of the film's faces, which the potential and the assumed amount of hydrogen set, and the standard errors leave that out. The potential feels no long-range field, and nothing keeps a film unpolarised. So a stack's barriers are for the film's middle, between faces whose own can differ by 2 eV. An insulator that is grown on a sheet may meet it quite differently, and its screening of the sheet's gap isn't included.", "A stack has a gap if r²SCAN gives it over 0.3 eV at its one k-point. The others are averaged in, and the mean is unsound if they are the majority.", "By our own rule, a cell is partly crystallised if its cations' strongest Bragg peak is over half a perfect crystal's. Glassy ones have 0.15 to 0.4 of it, and some lie between.", "The hybrid's gaps of these glasses can miss those of real films by about 2 eV either way. Silica's is 9.9 eV against a measured 8.9 (Afanas'ev and Stesmans, 2000).", "The quick quench leaves defects in some films, such as molecules of water, or silicon with under four anions."], "this_stack": {"electron_barrier_ev": -0.141, "hole_barrier_ev": 3.611, "r2scan_gap_at_one_k_point_ev": 0.96}, "mean_of_all_stacks": {"electron_barrier_ev": -0.175, "hole_barrier_ev": 3.644, "percent_with_a_gap": 100.0}, "partly_crystallised": false, "strongest_bragg_peak_of_the_cations": 0.184, "closest_pair_across_without_hydrogen": {"atoms": "Se–O", "angstrom": 3.05}, "hydrogens_on_no_anion": 0, "oxygens_with_two_or_more_hydrogens": 3, "quench_ps": 14.1, "structure_from_learned_potential": {"lattice_angstrom": [[11.46, 0.0, 0.0], [-5.73, 9.924, 0.0], [0.0, 0.0, 26.454]], "sites_fractional": [["Mo", 0.1549, 0.6417, 0.0725], ["Se", 0.8213, 0.3088, 0.0104], ["Se", 0.8231, 0.3095, 0.1359], ["Mo", 0.322, 0.9759, 0.0727], ["Se", 0.988, 0.6419, 0.0103], ["Se", 0.989, 0.642, 0.1355], ["Mo", 0.155, 0.142, 0.0726], ["Se", 0.822, 0.8087, 0.0101], ["Se", 0.821, 0.8083, 0.1354], ["Mo", 0.3212, 0.4757, 0.0725], ["Se", 0.9885, 0.1417, 0.0101], ["Se", 0.9885, 0.1426, 0.135], ["Mo", 0.4886, 0.8094, 0.0731], ["Se", 0.155, 0.4754, 0.0096], ["Se", 0.1542, 0.4752, 0.1348], ["Mo", 0.4894, 0.3092, 0.073], ["Se", 0.1532, 0.9736, 0.011], ["Se", 0.1552, 0.9759, 0.1353], ["Mo", 0.6555, 0.6421, 0.0725], ["Se", 0.3225, 0.309, 0.0101], ["Se", 0.3217, 0.3095, 0.1352], ["Mo", 0.8219, 0.9751, 0.0729], ["Se", 0.488, 0.6429, 0.0104], ["Se", 0.4887, 0.642, 0.1348], ["Mo", 0.6564, 0.1424, 0.0737], ["Se", 0.3222, 0.8096, 0.0099], ["Se", 0.321, 0.8092, 0.1349], ["Mo", 0.8222, 0.4753, 0.0733], ["Se", 0.4909, 0.1429, 0.0111], ["Se", 0.4886, 0.1424, 0.1358], ["Mo", 0.9876, 0.8081, 0.0732], ["Se", 0.656, 0.4749, 0.0108], ["Se", 0.6554, 0.476, 0.1356], ["Mo", 0.9884, 0.309, 0.0725], ["Se", 0.6555, 0.9758, 0.0108], ["Se", 0.6556, 0.9748, 0.136], ["O", 0.9072, 0.7704, 0.7762], ["Nb", 0.3515, 0.7588, 0.5031], ["Nb", 0.0365, 0.4415, 0.6453], ["O", 0.8101, 0.9911, 0.4942], ["O", 0.2166, 0.6063, 0.4705], ["Nb", 0.6612, 0.2477, 0.504], ["O", 0.2914, 0.5278, 0.733], ["O", 0.0686, 0.0908, 0.5185], ["O", 0.5625, 0.3673, 0.36], ["O", 0.3047, 0.4412, 0.4295], ["Nb", 0.3604, 0.1722, 0.8643], ["O", 0.0128, 0.3672, 0.7109], ["O", 0.6301, 0.825, 0.3131], ["O", 0.468, 0.1216, 0.5296], ["O", 0.5243, 0.3416, 0.8701], ["O", 0.5736, 0.8501, 0.4028], ["O", 0.5085, 0.73, 0.7459], ["O", 0.4599, 0.0862, 0.8301], ["O", 0.4632, 0.59, 0.6513], ["O", 0.3217, 0.3496, 0.5676], ["O", 0.7424, 0.0594, 0.6782], ["O", 0.5822, 0.6173, 0.5484], ["O", 0.8536, 0.3077, 0.6264], ["O", 0.0105, 0.6598, 0.3927], ["Nb", 0.033, 0.8467, 0.5153], ["O", 0.8433, 0.3522, 0.4687], ["Nb", 0.4502, 0.4186, 0.3919], ["O", 0.7205, 0.1524, 0.5401], ["O", 0.3816, 0.8976, 0.4538], ["Nb", 0.6098, 0.2423, 0.3264], ["O", 0.8275, 0.7564, 0.5256], ["Nb", 0.0845, 0.7417, 0.6364], ["Nb", 0.9483, 0.0447, 0.4469], ["O", 0.0401, 0.2236, 0.4275], ["O", 0.3706, 0.1428, 0.6285], ["O", 0.7702, 0.2599, 0.8125], ["Nb", 0.2641, 0.1578, 0.6838], ["O", 0.9619, 0.0106, 0.8275], ["O", 0.2695, 0.8767, 0.6422], ["O", 0.2218, 0.9897, 0.5038], ["O", 0.3339, 0.74, 0.3491], ["O", 0.2889, 0.8142, 0.7599], ["O", 0.632, 0.0452, 0.8905], ["O", 0.707, 0.9786, 0.7968], ["O", 0.3524, 0.2017, 0.4228], ["O", 0.1545, 0.1815, 0.7404], ["Nb", 0.2744, 0.1274, 0.3555], ["O", 0.5253, 0.4549, 0.4609], ["O", 0.1494, 0.3972, 0.6164], ["Nb", 0.4138, 0.5315, 0.585], ["O", 0.6881, 0.7234, 0.4495], ["O", 0.7688, 0.8731, 0.7268], ["Nb", 0.5225, 0.8819, 0.3406], ["O", 0.849, 0.764, 0.3571], ["Nb", 0.686, 0.5625, 0.4931], ["O", 0.5413, 0.593, 0.367], ["O", 0.6569, 0.573, 0.7165], ["Nb", 0.8167, 0.862, 0.7939], ["O", 0.47, 0.4854, 0.794], ["O", 0.704, 0.9118, 0.5889], ["O", 0.5972, 0.5791, 0.9117], ["O", 0.1491, 0.1499, 0.6311], ["O", 0.469, 0.8459, 0.6784], ["O", 0.2462, 0.256, 0.8551], ["O", 0.7475, 0.5319, 0.811], ["Nb", 0.1471, 0.4162, 0.4517], ["O", 0.2339, 0.9628, 0.3991], ["O", 0.091, 0.0131, 0.337], ["Nb", 0.8185, 0.5998, 0.7395], ["Nb", 0.6906, 0.7752, 0.383], ["O", 0.0219, 0.5782, 0.6026], ["O", 0.5999, 0.0699, 0.3397], ["O", 0.5341, 0.8059, 0.5038], ["Nb", 0.3645, 0.0527, 0.459], ["Nb", 0.3352, 0.0109, 0.7627], ["Nb", 0.0333, 0.8403, 0.3691], ["O", 0.0215, 0.276, 0.8066], ["O", 0.004, 0.9071, 0.4419], ["O", 0.5388, 0.0181, 0.7555], ["Nb", 0.6267, 0.9212, 0.7237], ["O", 0.7877, 0.3611, 0.3614], ["Nb", 0.1459, 0.6467, 0.3443], ["Nb", 0.6332, 0.0882, 0.8212], ["O", 0.1657, 0.6272, 0.6774], ["O", 0.4442, 0.8928, 0.2629], ["O", 0.3782, 0.353, 0.6954], ["Nb", 0.8866, 0.4666, 0.4135], ["O", 0.0499, 0.842, 0.5886], ["O", 0.5643, 0.0585, 0.616], ["O", 0.2636, 0.5877, 0.8818], ["O", 0.6827, 0.4157, 0.53], ["O", 0.0374, 0.7061, 0.4969], ["O", 0.7892, 0.5498, 0.4417], ["O", 0.5678, 0.1773, 0.4436], ["O", 0.3244, 0.6405, 0.2342], ["Nb", 0.3293, 0.7115, 0.7173], ["O", 0.316, 0.8476, 0.5522], ["O", 0.3026, 0.3042, 0.3462], ["Nb", 0.6009, 0.5202, 0.8431], ["O", 0.3389, 0.623, 0.5586], ["Nb", 0.1081, 0.1777, 0.8064], ["O", 0.3178, 0.0955, 0.9225], ["O", 0.1961, 0.9819, 0.713], ["Nb", 0.9443, 0.3846, 0.7748], ["O", 0.8367, 0.9707, 0.3925], ["O", 0.0525, 0.5353, 0.8037], ["Nb", 0.452, 0.5225, 0.7229], ["Nb", 0.7692, 0.1225, 0.6102], ["Nb", 0.1194, 0.2207, 0.568], ["O", 0.1203, 0.7922, 0.318], ["O", 0.0597, 0.4734, 0.396], ["O", 0.4033, 0.1253, 0.3154], ["O", 0.4249, 0.1699, 0.73], ["O", 0.6534, 0.2858, 0.2648], ["O", 0.838, 0.4479, 0.7348], ["O", 0.9537, 0.6971, 0.6862], ["O", 0.9364, 0.148, 0.5903], ["Nb", 0.6962, 0.83, 0.5307], ["O", 0.1022, 0.5454, 0.291], ["O", 0.1144, 0.3497, 0.5168], ["Nb", 0.3989, 0.0151, 0.5965], ["O", 0.2316, 0.0473, 0.811], ["O", 0.6884, 0.7294, 0.8332], ["H", 0.3904, 0.9359, 0.2608], ["H", 0.3924, 0.7997, 0.2485], ["H", 0.2367, 0.5921, 0.2517], ["H", 0.3759, 0.6009, 0.2464], ["H", 0.5601, 0.9755, 0.9101], ["H", 0.6325, 0.6746, 0.9144], ["H", 0.1978, 0.5825, 0.8576], ["H", 0.269, 0.508, 0.8754]]}, "structure_after_r2scan": {"lattice_angstrom": [[11.46, 0.0, 0.0], [-5.73, 9.924, 0.0], [0.0, 0.0, 26.454]], "sites_fractional": [["Mo", 0.1437, 0.6162, 0.0794], ["Se", 0.8105, 0.283, 0.017], ["Se", 0.8116, 0.2832, 0.1431], ["Mo", 0.3106, 0.9505, 0.0795], ["Se", 0.9767, 0.6159, 0.0169], ["Se", 0.978, 0.6167, 0.1427], ["Mo", 0.144, 0.1159, 0.0795], ["Se", 0.8115, 0.7828, 0.0165], ["Se", 0.8109, 0.7829, 0.1422], ["Mo", 0.3105, 0.4496, 0.0796], ["Se", 0.9779, 0.1167, 0.0166], ["Se", 0.9771, 0.1158, 0.1422], ["Mo", 0.4769, 0.7829, 0.0798], ["Se", 0.1439, 0.4494, 0.0166], ["Se", 0.1436, 0.4495, 0.1423], ["Mo", 0.4779, 0.2828, 0.08], ["Se", 0.1436, 0.9491, 0.0167], ["Se", 0.144, 0.9497, 0.1426], ["Mo", 0.6445, 0.616, 0.0792], ["Se", 0.3113, 0.2831, 0.017], ["Se", 0.3105, 0.2829, 0.1425], ["Mo", 0.8109, 0.9494, 0.0793], ["Se", 0.4768, 0.6165, 0.0169], ["Se", 0.4789, 0.616, 0.1418], ["Mo", 0.6448, 0.1168, 0.0803], ["Se", 0.3108, 0.7837, 0.0167], ["Se", 0.3095, 0.7835, 0.1419], ["Mo", 0.811, 0.4494, 0.0801], ["Se", 0.4791, 0.1167, 0.0173], ["Se", 0.4773, 0.116, 0.1431], ["Mo", 0.9778, 0.783, 0.0797], ["Se", 0.6446, 0.4485, 0.017], ["Se", 0.6443, 0.45, 0.1427], ["Mo", 0.9773, 0.283, 0.0796], ["Se", 0.6432, 0.9498, 0.0171], ["Se", 0.645, 0.9493, 0.1425], ["O", 0.9078, 0.7739, 0.7742], ["Nb", 0.3499, 0.7637, 0.502], ["Nb", 0.0385, 0.4477, 0.643], ["O", 0.8105, 0.9981, 0.4924], ["O", 0.2152, 0.6117, 0.4695], ["Nb", 0.6611, 0.2549, 0.5025], ["O", 0.2919, 0.5319, 0.7319], ["O", 0.0677, 0.0939, 0.5175], ["O", 0.5614, 0.3732, 0.3587], ["O", 0.304, 0.4466, 0.4285], ["Nb", 0.3595, 0.1706, 0.8643], ["O", 0.0145, 0.3751, 0.7084], ["O", 0.6329, 0.8277, 0.3134], ["O", 0.4716, 0.1292, 0.5277], ["O", 0.5229, 0.3423, 0.8665], ["O", 0.5762, 0.8594, 0.4018], ["O", 0.5134, 0.7332, 0.7425], ["O", 0.4633, 0.0882, 0.8294], ["O", 0.4603, 0.5895, 0.6497], ["O", 0.3223, 0.3542, 0.5651], ["O", 0.7426, 0.0657, 0.6766], ["O", 0.5821, 0.6239, 0.5471], ["O", 0.8547, 0.3133, 0.6243], ["O", 0.0155, 0.6694, 0.3932], ["Nb", 0.0367, 0.8587, 0.5151], ["O", 0.8435, 0.3583, 0.4666], ["Nb", 0.4496, 0.4235, 0.3909], ["O", 0.7226, 0.1611, 0.5384], ["O", 0.3809, 0.9034, 0.4523], ["Nb", 0.6104, 0.2489, 0.3247], ["O", 0.8295, 0.7653, 0.5242], ["Nb", 0.0867, 0.7472, 0.6355], ["Nb", 0.9504, 0.052, 0.4454], ["O", 0.0421, 0.2295, 0.4249], ["O", 0.3726, 0.1483, 0.6273], ["O", 0.7713, 0.2626, 0.81], ["Nb", 0.2645, 0.1589, 0.6841], ["O", 0.9628, 0.0141, 0.8264], ["O", 0.273, 0.8832, 0.6408], ["O", 0.2264, 0.0003, 0.5034], ["O", 0.337, 0.7488, 0.3483], ["O", 0.2853, 0.8143, 0.7581], ["O", 0.6483, 0.0554, 0.8898], ["O", 0.7084, 0.9803, 0.7953], ["O", 0.3498, 0.2088, 0.4209], ["O", 0.1543, 0.181, 0.7393], ["Nb", 0.2725, 0.1346, 0.3535], ["O", 0.5271, 0.4616, 0.4597], ["O", 0.1503, 0.4016, 0.6136], ["Nb", 0.4124, 0.5358, 0.5834], ["O", 0.6856, 0.728, 0.4493], ["O", 0.7722, 0.8807, 0.7247], ["Nb", 0.5238, 0.8878, 0.3386], ["O", 0.8472, 0.7676, 0.3571], ["Nb", 0.6872, 0.5713, 0.4919], ["O", 0.5405, 0.5994, 0.3675], ["O", 0.6583, 0.5796, 0.7144], ["Nb", 0.8175, 0.8655, 0.7924], ["O", 0.4717, 0.4931, 0.7933], ["O", 0.705, 0.9197, 0.587], ["O", 0.6122, 0.5815, 0.9114], ["O", 0.1522, 0.1543, 0.6296], ["O", 0.4697, 0.8508, 0.6772], ["O", 0.2436, 0.2524, 0.8534], ["O", 0.7476, 0.5344, 0.8086], ["Nb", 0.1458, 0.4212, 0.4503], ["O", 0.2357, 0.9707, 0.3973], ["O", 0.0886, 0.018, 0.3366], ["Nb", 0.8174, 0.6018, 0.7384], ["Nb", 0.6902, 0.7826, 0.3818], ["O", 0.0213, 0.584, 0.6009], ["O", 0.5989, 0.0753, 0.3375], ["O", 0.5332, 0.812, 0.5022], ["Nb", 0.3661, 0.0595, 0.4567], ["Nb", 0.3389, 0.0111, 0.7627], ["Nb", 0.0323, 0.8451, 0.3684], ["O", 0.0234, 0.2838, 0.8035], ["O", 0.0054, 0.914, 0.4409], ["O", 0.5399, 0.0188, 0.7555], ["Nb", 0.6287, 0.9252, 0.7225], ["O", 0.7882, 0.3709, 0.3597], ["Nb", 0.1477, 0.6547, 0.343], ["Nb", 0.6365, 0.0909, 0.8217], ["O", 0.1707, 0.6334, 0.674], ["O", 0.4561, 0.8867, 0.26], ["O", 0.3796, 0.355, 0.6962], ["Nb", 0.8881, 0.4741, 0.412], ["O", 0.0525, 0.8496, 0.588], ["O", 0.565, 0.0636, 0.6136], ["O", 0.308, 0.7028, 0.8411], ["O", 0.6841, 0.4224, 0.5282], ["O", 0.0436, 0.7194, 0.4965], ["O", 0.7932, 0.5587, 0.4414], ["O", 0.5667, 0.1855, 0.4414], ["O", 0.3384, 0.6334, 0.24], ["Nb", 0.3305, 0.7146, 0.7161], ["O", 0.3126, 0.8528, 0.5505], ["O", 0.3022, 0.3119, 0.3445], ["Nb", 0.6028, 0.5228, 0.8431], ["O", 0.3397, 0.6302, 0.5572], ["Nb", 0.1064, 0.1821, 0.8054], ["O", 0.3178, 0.0973, 0.9227], ["O", 0.1976, 0.9839, 0.7114], ["Nb", 0.9441, 0.3897, 0.7727], ["O", 0.8384, 0.9773, 0.3914], ["O", 0.0497, 0.5446, 0.7999], ["Nb", 0.4538, 0.5262, 0.7229], ["Nb", 0.7692, 0.1283, 0.6088], ["Nb", 0.1206, 0.2247, 0.5676], ["O", 0.1169, 0.797, 0.3168], ["O", 0.0609, 0.4802, 0.3945], ["O", 0.4028, 0.1345, 0.3141], ["O", 0.4254, 0.1703, 0.7292], ["O", 0.653, 0.2919, 0.2633], ["O", 0.8359, 0.4496, 0.7316], ["O", 0.9577, 0.7001, 0.6854], ["O", 0.9377, 0.1535, 0.5895], ["Nb", 0.6966, 0.8373, 0.5287], ["O", 0.1006, 0.5517, 0.2907], ["O", 0.1132, 0.3525, 0.5148], ["Nb", 0.3988, 0.0212, 0.5949], ["O", 0.234, 0.0443, 0.8098], ["O", 0.6897, 0.7315, 0.8308], ["H", 0.4235, 0.941, 0.2443], ["H", 0.4051, 0.7914, 0.2469], ["H", 0.2474, 0.5804, 0.2537], ["H", 0.3864, 0.587, 0.2481], ["H", 0.6087, 0.9994, 0.9194], ["H", 0.6665, 0.6764, 0.9191], ["H", 0.2145, 0.6577, 0.8291], ["H", 0.315, 0.6355, 0.8601]]}, "definitions": "The barrier for holes is the channel's valence edge less the insulator's, and that for electrons is the insulator's conduction edge less the channel's. By our own rule, the glass's valence edge passes over one filled level for every 20 anions, which in oxides usually puts it 0.2 to 0.7 eV under the highest, and with nitrogen can put it further. Its conduction edge passes over up to as many empty levels that are spread over fewer than ten atoms.", "run_times": ["r²SCAN and HSE06 on the channel in our DFT code, 2 runs (3 to 12 atoms): 10 to 58 s each on 16 vCPUs (AMD EPYC).", "melt, quench and vibrations of the glass with PET-MAD, 6 runs (98 atoms): 1,696 to 1,790 s each on 4 vCPUs (Intel Xeon).", "r²SCAN relaxation of the glass in our DFT code, 6 runs (98 atoms): 217 to 749 s each on 16 vCPUs (AMD EPYC, Intel Xeon).", "levels of the glass in our DFT code, once with HSE06 and twice with dielectric-dependent PBE0, 6 runs (98 atoms): 242 to 459 s each on 16 vCPUs (AMD EPYC).", "melt and quench of the film with PET-MAD, 16 runs (131 atoms): 1,383 to 2,954 s each on 4 vCPUs (AMD EPYC, Intel Xeon).", "relaxation of the sheet on the film with PET-MAD and D3, 16 runs (167 atoms): 237 to 698 s each on 4 vCPUs (AMD EPYC, Intel Xeon).", "r²SCAN+rVV10 relaxation of the stack in our DFT code, 16 runs (167 atoms): 83 to 204 s each on 16 vCPUs (AMD EPYC, Intel Xeon)."]}